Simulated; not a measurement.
{"material": "amorphous Hf₇₅Si₉Zr₉Ta₇ oxide", "nominal_atomic_percent": {"Hf": 24.71, "O": 67.05, "Si": 2.97, "Ta": 2.31, "Zr": 2.97}, "how_its_cells_were_made": "The learned potential PET-MAD-S 1.6 cooled 6 melts of about 99 atoms (starting temperature 4200 to 4400 K) at 93 to 98 K/ps, with its pressure corrected to DFT's, to 45% of their starting temperature, and then to 300 K in a few ps. VASP, in r²SCAN+rVV10 without spin, then relaxed each glass's atoms and volume at 0 K. Springs kept the hot anions from pairing. So fast a quench leaves more disorder than a real glass has, and the composition may really crystallise or unmix.", "cells": 6, "density": {"method": "The volume that VASP's r²SCAN+rVV10 gave after the learned potential's quench.", "known_error": "It was 4% from the measured density (root mean square) in 45 oxide glasses and dense films.", "g_per_cm3": 8.46}, "thermal_conductivity": {"method": "Calculated by the harmonic theory of Allen and Feldman, in r²SCAN+rVV10 without spin, by our plane-wave PAW DFT code. That relaxed each cell's atoms again at its volume, to 0.003 eV/Å, and found its force constants by perturbation theory, at 500 eV and Γ. They were interpolated to 4×4×4 wavevectors, with the long-ranged forces of the Born charges. A mode's diffusivity sums its couplings to the others by the heat flux, and we gave that sum's delta function a Gaussian's standard deviation of 1.1 to 1.2 meV, which is four spacings of the lower half of the modes. The modes have Bose–Einstein statistics, and the structure is frozen at every temperature. Anharmonicity, the long free paths of sound waves, any electrons' heat and a film's interfaces are left out.", "known_error": "It usually reads low, and it failed its check on films. For about 55 bulk oxide glasses at room temperature, it gave a median 0.8 of the measured value, and 0.65 to 1.1 for eight in ten. About a quarter of those were measured as diffusivities, which we multiplied by our own heat capacities. For 19 oxide and nitride films the median was 0.8 too, but that range was 0.5 to 1.6, and it predicted the changes between one laboratory's films no better than assuming none. In–Zn and In–Ga–Zn oxides read 0.45 to 0.75, and no oxide of Hf or Zr could be checked. Other temperatures are nearly unchecked, and the cold values can be much lower still, as Si₃N₄'s was at 100 K.", "numerical_tests": "In tests on three to fourteen oxide cells each, other k-points, a higher cutoff or HSE06 moved the value at 300 K by under 2%. Twice the atoms moved Al₂O₃'s by 2%, and SiO₂'s by −1 ± 8%. VASP's force constants, with our own sum, agreed within 3% in two cells.", "cautions": ["Some of these results are doubtful; see the notes after them."], "at_300_k_w_per_m_k": 0.809, "its_standard_error_over_the_cells": 0.02, "by_cell_at_300_k_w_per_m_k": {"1": 0.749, "2": 0.865, "3": 0.849, "4": 0.8, "5": 0.802, "6": 0.791}, "thermal_diffusivity_at_300_k_mm2_per_s": 0.324, "by_temperature_w_per_m_k": {"100 K": 0.391, "150 K": 0.544, "200 K": 0.661, "250 K": 0.747, "300 K": 0.809, "400 K": 0.888, "500 K": 0.931, "600 K": 0.958}, "notes_on_the_results": {"cautions": ["In cell 4, some interpolated modes away from Γ are imaginary, and are left out."]}}, "minimum_thermal_conductivity": {"method": "Cahill and Pohl's formula, for comparison, with the speeds of sound from Voigt's averages of VASP's r²SCAN+rVV10 elastic constants. For those a learned potential proposed how the ions follow a strain.", "known_error": "For about 75 oxides and nitrides, the value at 300 K was a median 1.0 times the measured one, and 0.7 to 1.6 for eight in ten. Such cells' Young's moduli average about a fifth under the measured ones, so the speeds are probably a tenth low.", "longitudinal_and_transverse_speeds_km_per_s": [4.85, 2.52], "at_300_k_w_per_m_k": 0.93, "at_high_temperature_w_per_m_k": 1.0}, "thermodynamics": {"method": "Our harmonic sums over the same r²SCAN+rVV10 modes of our DFT code, at constant volume.", "known_error": "They weren't checked against measurements. They leave out anharmonicity, expansion, the glass transition and the configurational entropy.", "heat_capacity_j_per_g_k": {"100 K": 0.122, "150 K": 0.183, "200 K": 0.231, "250 K": 0.268, "300 K": 0.295, "400 K": 0.331, "500 K": 0.351, "600 K": 0.364}, "vibrational_entropy_at_300_k_j_per_k_and_mole_of_atoms": 19.5, "zero_point_energy_mev_per_atom": 71.3}, "vibrations": {"method": "Our sums over the same harmonic r²SCAN+rVV10 modes and Allen–Feldman diffusivities of our DFT code, with the cells pooled. A participation ratio is 1 where all atoms share a mode's energy equally.", "known_error": "They weren't checked against measurements. In four cells of various glasses, VASP's wavenumbers agreed within about 5 cm⁻¹ (root mean square). So small a cell describes the lowest band poorly, and overstates a localised mode's participation ratio.", "columns": ["per cent of the modes", "their mean diffusivity in mm²/s", "per cent of the conductivity at 300 K", "their mean participation ratio at Γ", "per cent of the infrared intensity at Γ, by the Born charges of every cell"], "by_wavenumber_per_cm": {"0 to 100": [9.4, 0.523, 20.2, 0.22, 0.8], "100 to 200": [18.2, 0.353, 25.7, 0.29, 4.5], "200 to 300": [15.1, 0.26, 14.5, 0.36, 16.9], "300 to 400": [13.5, 0.297, 13.3, 0.36, 24.2], "400 to 500": [13.4, 0.297, 11.5, 0.34, 20.6], "500 to 600": [11.7, 0.282, 8.0, 0.3, 13.9], "600 to 700": [7.5, 0.289, 4.3, 0.26, 6.7], "700 to 800": [5.6, 0.229, 2.0, 0.2, 4.0], "800 to 900": [3.1, 0.088, 0.4, 0.08, 2.9], "900 to 1000": [1.7, 0.067, 0.1, 0.05, 3.3], "1000 to 1100": [0.7, 0.056, 0.0, 0.03, 1.8], "1100 to 1200": [0.1, 0.065, 0.0, 0.02, 0.2]}}, "dielectric_response": {"method": "Perturbation theory in r²SCAN+rVV10 by our DFT code, on a shifted 2×2×2 mesh, with the ions' part from the harmonic modes at Γ. One soft mode can dominate that part in a cell, so these are medians over every cell.", "known_error": "These weren't themselves checked against measurements. In 356 oxide cells both constants were a median 2% above those of a method in VASP, whose static constant erred by about 25% against measured oxides. That one was 1.6 to 1.8 times too high for five of nine films with much La or Zr, and only 0.4 to 0.6 of the four highest measured constants, those of Nb₂O₅, SrTa₂O₆, LaLuO₃ and a bismuth borate.", "electronic_dielectric_constant": 4.29, "static_dielectric_constant": 19.1, "mean_born_charges_e": {"Hf": 5.03, "O": -2.44, "Si": 3.66, "Ta": 5.96, "Zr": 5.07}}, "run_times": ["r²SCAN+rVV10 relaxation, perturbation theory with a field and Allen–Feldman sums in our DFT code, 6 runs (97 to 101 atoms): 636 to 887 s each on 16 vCPUs (AMD EPYC)."]}